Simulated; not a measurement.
{"formula": "CaGdPt2", "space_group": "P4/mmm", "property": "Bader charges", "method": {"name": "r²SCAN, with Bader's analysis of the density", "program": "our DFT code", "known_error": "In our tests on over 100 crystals, our DFT code's and VASP's mean charges of an element differed by 0.01 e in the median, and by about 0.3 e at most, in perchlorates, where our DFT code's match a calculation with all the electrons."}, "notes": ["A Bader charge is not an oxidation state: in a salt it's usually smaller, and in an alloy it also counts how the atoms share the space.", "Our own script averages the atoms' charges, and gives any maximum of the density on a bond between two like atoms of a non-metal or metalloid to those atoms.", "Electrons between the atoms, as in an electride, count as an atom's unless the density has a maximum there.", "The values leave out spin–orbit coupling.", "The remaining notes are on the crystal's structure and ground state.", "r²SCAN can choose the wrong magnetic order in a metal."], "caution": "The crystal's structure or ground state is in some doubt; see the notes after the results.", "values": {"mean_charges_e": {"Ca": 1.38, "Gd": 1.6, "Pt": -1.49}, "mean_basin_volumes_Å3": {"Ca": 13.1, "Gd": 15.9, "Pt": 28.4}}, "structure": {"cell": {"a": 3.499, "c": 7.014}, "sites": [["Ca", "1a", 0, 0, 0], ["Gd", "1b", 0, 0, 0.5], ["Pt", "2h", 0.5, 0.5, 0.2657]], "relaxed_in": "r²SCAN", "starting_structure": "a calculated one from the Alexandria database"}, "ground_state": {"method": "r²SCAN", "program": "our DFT code", "energy_above_hull_meV_per_atom": 33, "magnetic_order": "antiferromagnetic", "kind_of_order_is_decided_in_this_method": false}, "notes_on_the_results": {"notes": ["The remaining notes are on the crystal's structure and ground state.", "The crystal lies 33 meV per atom above another structure of this formula, one built by analogy with a form of GdLuPt₂, in space group Pmn2_1.", "The magnetic order is undecided, since the lowest states are too close to rank with confidence."]}, "run_times": {"this_property": ["Our DFT code, r²SCAN single point with Bader charges (16 atoms, 784 k-points, spin-polarised): 2.7 min on 16 vCPUs (Intel Xeon)."]}}